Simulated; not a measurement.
{"formula": "CaAl12Si4O27", "space_group": "P-3", "property": "phonon spectrum", "method": {"name": "harmonic phonons by finite displacements in r²SCAN", "program": "The DFT code for the forces and phonopy 4.13 for the interpolation, with our own scripts for the force constants and sums", "known_error": "In our tests of r²SCAN on insulators without moments, the highest optical frequency at Γ, without any longitudinal shift, was typically 1.3% from the measured one (91 crystals) and the entropy at 298 K 1.2% (62), with nine in ten within about 6 and 4%, but one soft polar mode was 30% too low."}, "notes": ["The force constants are from frozen waves at 4 distinct wavevectors, on a superlattice that is at least 14 Å across.", "The LO–TO splitting is from Born charges and ε∞ found by perturbation theory with r²SCAN.", "The optical frequencies at Γ are without the shift of the longitudinal modes.", "The sums over the modes are given whether or not the crystal survives to each temperature, and leave out anharmonicity and thermal expansion.", "An instability between the calculated wavevectors could be missed, as could a weak one to a uniform strain.", "The Debye temperature is that of a Debye spectrum with the same mean frequency, and can lie far from the usual one, which rests on the sound waves.", "The dispersion's lines are in the reciprocal axes of the conventional cell, and run from Γ up to the wave that doubles the primitive cell. A point with * is interpolated, which is least sure for the lowest branches, and can make a real mode imaginary. At ζ = 0 the longitudinal modes have their shift for that direction. Only the lowest and the highest modes are listed, and … stands for the rest.", "The remaining notes are on the crystal's structure and ground state.", "The measured crystal that matches it was made under high pressure, and may be only metastable at normal pressure.", "The gap in r²SCAN is typically 20 to 30% too narrow, by our tests."], "structure": {"cell": {"a": 7.232, "c": 8.61}, "sites": [["Ca", "1a", 0, 0, 0], ["Al", "6g", 0.0501, 0.2568, 0.3535], ["Al", "6g", 0.0859, 0.4532, 0.8652], ["Si", "2d", "1/3", "2/3", 0.1413], ["Si", "2d", "1/3", "2/3", 0.5535], ["O", "1b", 0, 0, 0.5], ["O", "2d", "1/3", "2/3", 0.7507], ["O", "6g", 0.045, 0.2252, 0.7587], ["O", "6g", 0.1039, 0.4918, 0.2383], ["O", "6g", 0.1551, 0.6984, 0.0008], ["O", "6g", 0.1648, 0.744, 0.5079]], "relaxed_in": "r²SCAN", "starting_structure": "a measured one from the Crystallography Open Database"}, "values": {"has_imaginary_modes": false, "highest_frequency_cm-1": 1064, "optical_frequencies_at_gamma_cm-1": [123, 123, 149, 199, 199, 210, 210, 238, 258, 259, 259, 261, 261, 280, 291, 291, 300, 303, 303, 310, 310, 312, 312, 320, 322, 335, 335, 336, 345, 345, 360, 366, 366, 366, 374, 378, 379, 379, 381, 381, 392, 392, 397, 400, 400, 407, 414, 414, 423, 423, 433, 439, 439, 449, 458, 458, 465, 465, 467, 475, 482, 482, 484, 492, 492, 495, 495, 509, 518, 518, 518, 525, 525, 534, 534, 537, 537, 543, 557, 557, 561, 562, 562, 570, 578, 578, 600, 602, 609, 610, 610, 614, 614, 634, 634, 655, 668, 673, 673, 675, 681, 681, 712, 717, 717, 728, 728, 728, 745, 759, 759, 799, 810, 810, 818, 818, 820, 820, 820, 830, 835, 869, 910, 910, 946, 955, 955, 985, 985], "highest_longitudinal_frequency_at_gamma_cm-1": 1054, "frequencies_at_zone_boundary_cm-1": {"A": [102, 102, 122, 122, 127, 127, 163, 189, 201, 236, 236, 238, 249, 249, 268, 280, 280, 284, 284, 294, 294, 304, 304, 315, 315, 320, 320, 323, 329, 329, 330, 338, 350, 350, 356, 356, 366, 366, 371, 376, 376, 377, 398, 398, 402, 402, 412, 414, 414, 418, 419, 419, 427, 430, 436, 436, 436, 467, 473, 473, 478, 478, 479, 487, 487, 488, 488, 498, 508, 510, 511, 511, 515, 515, 517, 532, 534, 534, 541, 541, 549, 559, 559, 561, 565, 565, 570, 586, 586, 593, 593, 606, 611, 612, 612, 632, 632, 652, 657, 669, 671, 671, 686, 686, 710, 718, 718, 718, 726, 726, 736, 766, 766, 795, 807, 807, 807, 808, 817, 817, 819, 819, 838, 869, 891, 916, 939, 955, 955, 958, 985, 985], "M": [111, 123, 140, 143, 152, 172, 182, 229, 236, 242, 243, 245, 247, 255, 255, 261, 266, 268, 269, 279, 282, 285, 286, 304, 309, 311, 312, 314, 326, 332, 334, 341, 345, 349, 352, 358, 365, 367, 368, 371, 373, 377, 390, 390, 395, 399, 402, 409, 417, 418, 426, 432, 438, 439, 441, 445, 453, 453, 455, 465, 466, 467, 473, 479, 485, 487, 492, 499, 501, 505, 510, 513, 515, 525, 526, 528, 541, 542, 548, 549, 554, 556, 559, 566, 571, 573, 581, 583, 593, 595, 604, 612, 616, 617, 626, 628, 636, 636, 654, 657, 665, 672, 678, 686, 698, 704, 716, 720, 733, 734, 748, 754, 754, 774, 789, 804, 813, 813, 818, 829, 839, 845, 848, 852, 879, 889, 919, 921, 948, 949, 998, 1064], "L": [115, 121, 151, 162, 173, 176, 194, 201, 206, 215, 230, 250, 251, 254, 256, 257, 260, 270, 281, 286, 288, 295, 297, 299, 304, 318, 320, 323, 326, 334, 338, 342, 344, 351, 351, 359, 361, 364, 366, 370, 374, 383, 384, 386, 391, 400, 407, 408, 414, 419, 423, 431, 433, 435, 437, 446, 448, 449, 456, 464, 470, 473, 476, 479, 488, 489, 494, 498, 500, 502, 504, 513, 518, 521, 528, 534, 538, 540, 545, 548, 557, 557, 562, 564, 571, 575, 583, 586, 590, 593, 603, 603, 610, 620, 621, 635, 638, 638, 654, 659, 664, 670, 680, 689, 696, 709, 716, 720, 724, 739, 741, 760, 774, 783, 783, 784, 811, 817, 821, 830, 836, 839, 848, 854, 890, 890, 919, 924, 948, 948, 997, 1051]}, "dispersion_cm-1": {"(ζ, 0, 0)": {"ζ = 0": [0, 0, 0, 123, 134, 149, 199, 199, 210, 213, 238, 258, 259, 260, 261, 261, 280, 291, 291, 300, "…", 910, 946, 955, 955, 985, 1054], "ζ = 1/4*": [78, 78, 121, 125, 145, 149, 208, 214, 216, 226, 230, 241, 248, 256, 258, "…", 935, 951, 952, 992, 1059], "ζ = 1/2": [111, 123, 140, 143, 152, 172, 182, 229, 236, 242, 243, 245, 247, 255, 255, "…", 921, 948, 949, 998, 1064]}, "(ζ, ζ, 0)": {"ζ = 0": [0, 0, 0, 123, 134, 149, 199, 199, 210, 213, 238, 258, 259, 260, 261, 261, 280, 291, 291, 300, "…", 910, 946, 955, 955, 985, 1054], "ζ = 1/3*": [118, 118, 142, 167, 167, 178, 189, 189, 210, 238, 242, 242, 252, 252, 258, 271, 271, 273, 276, 286, 286, 301, "…", 882, 882, 919, 919, 928, 983, 983, 1064], "ζ = 1/2": [111, 123, 140, 143, 152, 172, 182, 229, 236, 242, 243, 245, 247, 255, 255, "…", 921, 948, 949, 998, 1064]}, "(0, 0, ζ)": {"ζ = 0": [0, 0, 0, 123, 123, 167, 199, 199, 210, 210, 238, 259, 259, 261, 261, 265, 280, 291, 291, 300, 303, 303, 310, 310, 312, 312, "…", 910, 946, 952, 955, 955, 985, 985], "ζ = 1/4*": [57, 57, 99, 123, 123, 165, 165, 168, 229, 229, 238, 253, 253, 254, 268, 268, 282, 289, 292, 292, 302, 302, 307, "…", 913, 942, 955, 955, 956, 985, 985], "ζ = 1/2": [102, 102, 122, 122, 127, 127, 163, 189, 201, 236, 236, 238, 249, 249, 268, 280, 280, 284, 284, 294, 294, 304, 304, "…", 916, 939, 955, 955, 958, 985, 985]}}, "density_of_states": {"bin_width_cm-1": 100, "percent_of_modes": [0, 5, 12, 17, 17, 17, 11, 8, 8, 4, 1]}, "mean_frequency_cm-1": 510, "mean_frequency_by_element_cm-1": {"Ca": 151, "Al": 434, "Si": 561, "O": 550}, "debye_temperature_of_the_mean_frequency_K": 979, "widest_gap_cm-1": 0, "zero_point_energy_meV_per_atom": 94.9, "vibrational_free_energy_meV_per_atom": {"50 K": 95, "100 K": 95, "200 K": 91, "298 K": 83, "600 K": 27, "1000 K": -99}, "vibrational_entropy_J_per_K_mol_atoms": {"50 K": 0.2, "100 K": 1.2, "200 K": 5.7, "298 K": 10.9, "600 K": 24.1, "1000 K": 35.8}, "isochoric_heat_capacity_J_per_K_mol_atoms": {"50 K": 0.6, "100 K": 3.2, "200 K": 10.4, "298 K": 15.5, "600 K": 21.7, "1000 K": 23.7}, "isochoric_specific_heat_at_298_K_J_per_g_K": 0.751, "mean_on_site_force_constant_N_per_m": {"Ca": 72, "Al": 345, "Si": 634, "O": 324}, "rms_displacement_along_one_axis_at_298_K_Å": {"Ca": 0.103, "Al": 0.055, "Si": 0.05, "O": 0.06}, "rms_displacement_along_one_axis_at_0_K_Å": {"Ca": 0.056, "Al": 0.041, "Si": 0.038, "O": 0.048}, "rms_displacement_by_axis_at_298_K_Å": {"Ca": {"c": 0.09, "perpendicular to c": 0.109}, "Al": {"c": 0.056, "perpendicular to c": 0.055}, "Si": {"c": 0.051, "perpendicular to c": 0.05}, "O": {"c": 0.061, "perpendicular to c": 0.059}}}, "ground_state": {"method": "r²SCAN", "program": "dft", "energy_above_hull_meV_per_atom": 27, "magnetic_order": "none"}, "notes_on_the_results": {"notes": ["The zone's boundary is listed only where a wave doubles the cell. The softest mode there has 32% of its kinetic energy on O, 31% on Al and 31% on Ca, and moves the atoms mostly perpendicular to c. Ca moves furthest.", "The spectrum has no gap wider than 6 cm⁻¹."]}, "run_times": {"this_property": ["r²SCAN single point (44 atoms, 24 k-points): 24 s on 4 vCPUs (AMD EPYC).", "r²SCAN single point, 204 runs: from 10 s (44 atoms, 24 k-points) to 40 s (88 atoms, 12 k-points) on 16 vCPUs (AMD EPYC), summing to 78 min.", "r²SCAN DFPT permittivity and Born charges with their ground state (44 atoms, 24 k-points, further k-points of its own for the field's response): 20 s on 16 vCPUs (AMD EPYC).", "phonopy, phonon spectrum and thermal properties from given force constants (44 atoms): 91 s on 4 vCPUs (Intel Xeon).", "phonopy, phonon density of states from given force constants (44 atoms): 35 s on 4 vCPUs (Intel Xeon).", "phonopy, phonon dispersion from given force constants (44 atoms): 3 s on 4 vCPUs (Intel Xeon).", "Together these used 21 vCPU-hours."]}}